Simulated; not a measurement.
{"formula": "ScRhF6", "space_group": "R-3", "property": "dielectric response", "method": {"name": "r²SCAN perturbation theory, at 0 K", "program": "dft", "known_error": "In our tests against measurements, in r²SCAN, electronic permittivities under 5, in transition metals' compounds, were typically 10% off (4 crystals), and static ones under 20 were 4% off (85, mostly measured at room temperature)."}, "notes": ["The indices and the reflectance, at normal incidence, hold well below the gap and above the vibrations, and the polarisability is by Clausius and Mossotti's relation. A single permittivity is a mean over directions, and the single index and the reflectance follow from the mean electronic permittivity. The principal indices are listed lowest first, and the birefringence is their spread.", "Tensors have x along a and y in the plane of a and b, and a Born tensor is that of the atom at its site's listed position, with a row for each direction of the field.", "The listed frequencies are harmonic, at Γ and transverse, with each degenerate set given once. Stability away from Γ wasn't calculated.", "The remaining notes are on the crystal's structure and ground state.", "In our tests on compounds of Rh, Ir, Pd, Pt or Au with oxygen or a halogen, the gap in r²SCAN was typically 30 to 50% narrower than HSE06's, which may itself be too wide."], "values": {"static_permittivity": 6.23, "electronic_permittivity": 2.81, "ionic_permittivity": 3.42, "refractive_index": 1.68, "principal_refractive_indices": [1.661, 1.661, 1.709], "birefringence": 0.048, "reflectance_below_the_gap": 0.064, "electronic_polarisability_Å3_per_formula_unit": 9.51, "static_permittivity_tensor": [[5.99, 0, 0], [0, 5.99, 0], [0, 0, 6.7]], "electronic_permittivity_tensor": [[2.76, 0, 0], [0, 2.76, 0], [0, 0, 2.92]], "born_charges_e": [{"site": "Sc", "mean": 4.25, "tensor": [[4.11, -0.76, 0], [0.76, 4.11, 0], [0, 0, 4.54]]}, {"site": "Rh", "mean": 2.96, "tensor": [[2.88, 0.26, 0], [-0.26, 2.88, 0], [0, 0, 3.11]]}, {"site": "F", "mean": -1.2, "tensor": [[-1.42, -0.43, 0.82], [-0.6, -0.91, 0.56], [0.87, 0.48, -1.28]]}], "infrared_active_frequencies_cm-1": [200, 221, 233, 248, 379, 386, 503, 507], "permittivity_that_each_adds": [0.17, 0.21, 0.49, 0.19, 0.51, 0.25, 0.61, 0.99], "other_optical_frequencies_cm-1": [132, 233, 239, 274, 550, 629], "highest_polar_longitudinal_frequency_cm-1": 669}, "structure": {"cell": {"a": 5.125, "c": 13.944}, "sites": [["Sc", "3a", 0, 0, 0], ["Rh", "3b", 0, 0, 0.5], ["F", "18f", 0.0053, 0.3717, 0.2494]], "relaxed_in": "r²SCAN", "starting_structure": "a calculated one, made by putting other elements into a structure from the Materials Project or the Crystallography Open Database and relaxing it with the learned potential PET-OMat"}, "ground_state": {"method": "r²SCAN", "program": "dft", "energy_above_hull_meV_per_atom": 22, "magnetic_order": "none"}, "notes_on_the_results": {"notes": ["Of the 3.42 that the ions add to the mean permittivity, 0.99 comes from the vibration at 507 cm⁻¹ (kinetic energy 77% F and 20% Rh), 0.61 from that at 503 cm⁻¹ (76% F and 22% Rh) and 0.51 from that at 379 cm⁻¹ (41% Sc, 38% F and 21% Rh). The lowest vibration that adds 0.1 or more is at 200 cm⁻¹ (94% F), and adds 0.17. The polar vibrations' mean frequency, weighted by what each adds and taken over inverse squares, is 326 cm⁻¹.", "The lowest optical vibration's kinetic energy is 100% F, and the highest one's 100% F.", "The structure's symmetry forbids piezoelectricity."]}, "run_times": {"this_property": ["r²SCAN DFPT Γ-point phonons, permittivity and Born charges with their ground state (8 atoms, 162 k-points, further k-points of its own for the field's response): 23 s on 16 vCPUs (AMD EPYC)."]}}